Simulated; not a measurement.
{"material": "amorphous SiO₂/largely crystalline HfO₂ with an oxide layer of 75% Al and 25% Ti", "family": "dipole layers between amorphous silica and largely crystalline hafnia", "design": {"dopant": "Al", "codopant": "Ti", "share": 25}, "added_cations_1e14_per_cm2": {"Al": 5.44, "Ti": 1.81}, "method": "Learned potentials made this structure. NEP89 quenched the two films, and PET-MAD relaxed them, and then, with every mass set to 25 u, melted the middle of the stack at 5000 K, held it at 3200 K for 4.5 ps, cooled it to 1400 K in 9 ps and then to 100 K, and relaxed it. r²SCAN at 500 eV (PAW, Γ point, dipole correction) then relaxed it for up to 12 steps, towards 0.12 eV/Å. Atoms tagged 0 stayed where the potentials put them, and those tagged 2 moved as one body. The undoped stacks' and crystalline oxides' values were calculated beforehand in the DFT code, with the same PAW files. A threshold shift is the vacuum step of a blank, which is the same stack with a layer of HfO₂, less this stack's.", "check_against_measurements": "This method missed its check: for six elements, differences between mean shifts were 0.32 V off, where 0.25 was allowed and predicting no change gives 0.44. That supports a large change's direction, and not its size. The other quantities are unchecked. Measured with Al alone, in other stacks: +40 mV for each 10¹⁴/cm² (Suarez-Segovia et al., IEEE Electron Device Letters), and +0.12 V for 0.56 nm of its oxide (Zheng et al., IEEE Transactions on Electron Devices, 2022). Measured with Ti alone, in other stacks: about +0.25 V for 1 nm of its oxide (Maeng et al., Applied Physics Letters 96, 082905, 2010).", "limits": "There is no silicon channel, gate metal or fixed charge, and the layer was put at the interface by hand. The potentials have no explicit long-range electrostatics. PET-MAD's energies favour large dipoles more than r²SCAN's do, so it probably exaggerates differences between layers. The slab's free faces can set its gap. The melt's height is fixed by an assumed volume for each oxide, which the added thickness mostly repeats.", "note": "This is one small glass. Its step scatters from glass to glass by 0.6 to 1.2 V, depending on the layer, so only the mean of many is a prediction. A state's shares are as the DFT code divides it among the atoms, and another division would give other shares.", "zero_of_the_shifts": "The blank only adds HfO₂ to HfO₂, which should shift nothing, yet its vacuum step lies 0.26 ± 0.05 V from that of the stack with no layer, for an unknown cause. So the zero of these shifts is unsure by about that much, and those from the blank were mostly more negative than the measured ones.", "threshold_shift_of_all_cells_V": {"mean": 0.167, "standard_error": 0.069, "cells": 128, "mean_from_the_stack_with_no_layer": 0.431}, "r2SCAN": {"vacuum_step_hafnia_less_silica_eV": -1.979, "slab_gap_eV": 2.821, "highest_filled_state_shares": {"Si": 0.03, "O": 0.95, "Hf": 0.0, "Al": 0.01, "Ti": 0.0}, "lowest_empty_state_shares": {"Si": 0.0, "O": 0.2, "Hf": 0.03, "Al": 0.01, "Ti": 0.76}, "threshold_shift_V": 0.004, "largest_force_left_eV_per_angstrom": 0.098, "dopants": {"Al": {"effective_coordination_number": 3.96, "oxygen_bond_angstrom": 1.772, "share_of_its_oxygens_on_Si": 0.58, "share_of_its_oxygens_on_Hf": 0.37}, "Ti": {"effective_coordination_number": 4.53, "oxygen_bond_angstrom": 1.888, "share_of_its_oxygens_on_Si": 0.4, "share_of_its_oxygens_on_Hf": 0.7}}, "Si_O_Si_bridges": 39, "oxygens_on_one_Si": 18, "O_O_bonds": 0}, "structure_from_the_learned_potentials": {"cell_angstrom": [10.5, 10.5, 29.0], "elements": "Si Si O O O Si O Si Si O O Si O O Si O O O O O O Si O O Si Si Si Si O O O Si O O O O Si O Si O O O O O Si O O O Si O O Si O Si O O Si O O O Si O Si O O O O O Si O Si O O O O Hf O Hf O Hf O O Hf O Hf Hf O O Hf O O O Hf O Hf O Hf O O O Hf O Hf O Hf Hf O Hf O O O O O O O O O O O O Hf O O O O Hf Hf O O Hf O O O Hf Hf Hf O Hf O O Hf O O O Al O Al O Ti Ti O O O Al O O Al O O O Al O Al O O", "tags": "011011000100011110110110101111011001110111111100100100111010000011000100212111112222122221121212211111221112212111212121221212121222212221112211111111111111111111111", "positions_angstrom": [[5.265, 9.789, 6.43], [7.538, 5.75, 9.494], [2.28, 10.069, 13.642], [4.364, 3.748, 6.835], [8.671, 5.393, 10.591], [10.295, 3.934, 12.921], [2.082, 4.79, 7.485], [4.171, 7.804, 8.443], [0.012, 1.104, 7.157], [1.559, 8.96, 10.946], [4.382, 6.175, 8.162], [0.307, 8.926, 6.165], [2.952, 1.602, 7.64], [7.31, 8.758, 11.6], [8.427, 9.474, 12.603], [7.194, 2.547, 13.47], [5.769, 7.222, 13.145], [5.263, 8.869, 7.807], [9.474, 2.686, 12.313], [8.304, 0.488, 12.114], [6.665, 4.502, 8.955], [0.12, 8.244, 10.95], [1.799, 2.922, 9.373], [0.81, 10.486, 6.268], [10.028, 0.281, 16.596], [8.231, 9.89, 6.402], [2.059, 10.091, 15.208], [6.4, 7.51, 11.749], [0.81, 3.536, 14.076], [2.907, 1.995, 11.8], [0.596, 0.721, 8.655], [5.985, 7.015, 14.833], [9.351, 5.099, 13.502], [3.448, 6.298, 5.794], [4.139, 8.991, 5.504], [9.082, 9.913, 19.932], [3.095, 9.424, 10.648], [7.286, 2.517, 10.734], [2.056, 1.378, 8.973], [9.844, 8.695, 12.331], [9.427, 8.538, 9.884], [0.622, 9.955, 17.904], [6.421, 6.608, 10.448], [4.72, 6.152, 15.23], [10.298, 5.234, 10.408], [3.927, 8.155, 9.988], [1.498, 8.148, 5.374], [10.365, 4.466, 8.962], [8.008, 2.081, 12.15], [6.758, 9.815, 5.743], [2.825, 8.132, 7.585], [6.033, 3.237, 9.971], [8.307, 6.558, 8.254], [2.994, 7.885, 5.977], [0.46, 6.704, 10.558], [2.906, 0.228, 9.71], [3.931, 3.066, 12.436], [8.932, 0.849, 6.794], [7.931, 9.254, 14.11], [9.318, 9.075, 5.476], [3.603, 5.219, 7.055], [0.397, 2.699, 7.046], [4.455, 2.186, 7.441], [5.073, 0.924, 6.604], [5.008, 3.557, 11.238], [0.547, 4.451, 11.576], [5.297, 2.321, 8.84], [10.45, 8.149, 7.584], [1.056, 3.74, 8.155], [4.077, 9.858, 11.827], [9.045, 8.014, 8.413], [8.076, 9.159, 7.835], [2.144, 5.69, 23.566], [3.895, 9.734, 18.132], [9.14, 5.69, 23.563], [7.444, 6.03, 19.517], [7.294, 6.172, 15.004], [3.91, 5.979, 19.559], [7.381, 2.126, 17.832], [7.406, 0.639, 19.451], [9.133, 2.881, 23.622], [2.138, 0.44, 23.572], [0.391, 1.732, 23.2], [0.395, 0.478, 21.617], [9.058, 3.352, 18.199], [9.146, 9.569, 22.103], [9.144, 0.441, 23.574], [0.39, 3.204, 21.814], [3.892, 6.98, 23.198], [2.112, 5.709, 15.66], [0.45, 4.318, 18.018], [5.641, 8.13, 23.626], [5.709, 3.263, 18.272], [5.637, 0.44, 23.559], [2.157, 8.652, 18.326], [7.399, 0.473, 21.616], [2.142, 4.318, 22.095], [6.913, 10.034, 17.731], [2.186, 7.127, 19.765], [10.228, 1.641, 17.567], [7.323, 2.421, 15.429], [5.685, 9.778, 19.936], [9.137, 4.315, 22.097], [7.378, 5.726, 21.616], [0.508, 5.821, 19.48], [3.899, 0.719, 19.504], [9.085, 1.963, 19.745], [5.635, 4.32, 22.099], [2.144, 2.882, 23.623], [5.641, 7.118, 19.592], [2.142, 8.132, 23.624], [0.578, 0.231, 15.401], [4.005, 2.105, 17.988], [5.699, 1.822, 19.752], [7.396, 8.45, 21.814], [7.426, 7.329, 17.799], [5.637, 5.688, 23.577], [9.304, 7.035, 19.329], [3.88, 0.471, 21.611], [3.8, 7.255, 17.725], [5.642, 9.562, 22.095], [5.634, 2.88, 23.623], [2.113, 9.856, 19.99], [3.893, 8.447, 21.806], [7.355, 4.622, 18.157], [3.887, 1.731, 23.192], [2.285, 3.29, 18.01], [3.889, 3.194, 21.798], [5.523, 4.578, 19.945], [7.391, 6.98, 23.2], [0.395, 8.45, 21.804], [0.396, 5.728, 21.611], [7.384, 3.2, 21.804], [0.218, 0.67, 19.512], [0.394, 6.984, 23.194], [2.143, 9.568, 22.097], [3.896, 5.724, 21.614], [5.605, 8.575, 18.13], [1.97, 1.828, 19.361], [3.876, 4.74, 17.839], [7.387, 1.734, 23.194], [9.147, 8.13, 23.626], [2.255, 4.546, 19.866], [5.541, 3.085, 16.143], [2.286, 4.167, 14.627], [4.334, 1.913, 13.721], [8.79, 5.367, 15.096], [6.062, 0.692, 15.406], [9.181, 7.672, 17.507], [7.231, 9.923, 15.721], [9.763, 6.66, 15.904], [3.415, 4.31, 13.3], [9.195, 4.625, 19.944], [4.198, 1.913, 15.602], [9.143, 9.295, 16.731], [3.235, 0.451, 15.874], [3.682, 5.952, 16.515], [0.732, 7.152, 17.765], [1.926, 8.554, 15.927], [8.684, 3.837, 16.037], [3.371, 0.615, 12.816], [5.974, 8.37, 15.808], [0.999, 7.025, 15.99], [8.622, 0.866, 15.766], [2.79, 3.128, 15.97]]}, "structure_after_r2SCAN": {"cell_angstrom": [10.5, 10.5, 29.0], "elements": "Si Si O O O Si O Si Si O O Si O O Si O O O O O O Si O O Si Si Si Si O O O Si O O O O Si O Si O O O O O Si O O O Si O O Si O Si O O Si O O O Si O Si O O O O O Si O Si O O O O Hf O Hf O Hf O O Hf O Hf Hf O O Hf O O O Hf O Hf O Hf O O O Hf O Hf O Hf Hf O Hf O O O O O O O O O O O O Hf O O O O Hf Hf O O Hf O O O Hf Hf Hf O Hf O O Hf O O O Al O Al O Ti Ti O O O Al O O Al O O O Al O Al O O", "tags": "011011000100011110110110101111011001110111111100100100111010000011000100212111112222122221121212211111221112212111212121221212121222212221112211111111111111111111111", "positions_angstrom": [[5.265, 9.789, 6.43], [7.54, 5.75, 9.48], [2.25, 10.145, 13.431], [4.364, 3.748, 6.835], [8.673, 5.413, 10.583], [10.314, 3.848, 12.786], [2.082, 4.79, 7.485], [4.171, 7.804, 8.443], [0.012, 1.104, 7.157], [1.594, 8.937, 10.933], [4.382, 6.175, 8.162], [0.307, 8.926, 6.165], [2.952, 1.602, 7.64], [7.316, 8.711, 11.514], [8.444, 9.416, 12.496], [7.28, 2.492, 13.32], [5.622, 7.289, 13.016], [5.263, 8.869, 7.807], [9.552, 2.615, 12.087], [8.362, 0.422, 11.989], [6.665, 4.502, 8.955], [0.151, 8.238, 10.908], [1.798, 2.922, 9.368], [0.81, 10.486, 6.268], [10.022, 0.257, 16.406], [8.231, 9.89, 6.402], [2.027, 10.105, 14.993], [6.292, 7.552, 11.63], [0.796, 3.432, 13.965], [2.98, 2.026, 11.642], [0.596, 0.721, 8.655], [5.951, 7.01, 14.662], [9.325, 4.981, 13.34], [3.448, 6.298, 5.794], [4.139, 8.991, 5.504], [9.075, 9.892, 19.716], [3.118, 9.416, 10.623], [7.316, 2.45, 10.618], [2.056, 1.378, 8.973], [9.867, 8.634, 12.299], [9.449, 8.569, 9.867], [0.635, 9.97, 17.683], [6.389, 6.611, 10.366], [4.791, 6.037, 15.12], [10.301, 5.25, 10.381], [3.952, 8.13, 9.995], [1.498, 8.148, 5.374], [10.365, 4.466, 8.962], [8.078, 2.012, 11.995], [6.758, 9.815, 5.743], [2.825, 8.132, 7.585], [6.071, 3.235, 9.927], [8.307, 6.558, 8.254], [2.994, 7.885, 5.977], [0.478, 6.711, 10.486], [2.906, 0.196, 9.67], [3.962, 3.108, 12.32], [8.932, 0.849, 6.794], [7.909, 9.205, 13.989], [9.318, 9.075, 5.476], [3.603, 5.219, 7.055], [0.397, 2.699, 7.046], [4.455, 2.186, 7.441], [5.073, 0.924, 6.604], [5.089, 3.606, 11.203], [0.603, 4.474, 11.52], [5.297, 2.321, 8.84], [10.45, 8.149, 7.584], [1.056, 3.74, 8.155], [4.148, 9.881, 11.758], [9.045, 8.014, 8.413], [8.076, 9.159, 7.835], [2.13, 5.681, 23.351], [3.881, 9.709, 17.919], [9.126, 5.68, 23.348], [7.417, 6.016, 19.303], [7.327, 6.256, 14.72], [3.885, 5.97, 19.354], [7.368, 2.104, 17.644], [7.394, 0.621, 19.243], [9.119, 2.871, 23.407], [2.124, 0.43, 23.357], [0.377, 1.722, 22.985], [0.38, 0.468, 21.402], [9.044, 3.341, 18.005], [9.132, 9.56, 21.888], [9.13, 0.432, 23.359], [0.376, 3.195, 21.599], [3.878, 6.97, 22.984], [2.103, 5.706, 15.455], [0.439, 4.306, 17.81], [5.627, 8.12, 23.411], [5.691, 3.24, 18.093], [5.623, 0.43, 23.344], [2.142, 8.637, 18.107], [7.385, 0.463, 21.401], [2.128, 4.308, 21.88], [6.909, 9.994, 17.545], [2.161, 7.112, 19.56], [10.203, 1.622, 17.377], [7.304, 2.396, 15.27], [5.663, 9.76, 19.729], [9.123, 4.306, 21.882], [7.364, 5.717, 21.401], [0.493, 5.813, 19.264], [3.888, 0.682, 19.295], [9.075, 1.952, 19.55], [5.62, 4.31, 21.884], [2.13, 2.872, 23.408], [5.615, 7.101, 19.377], [2.128, 8.123, 23.409], [0.544, 0.233, 15.188], [3.984, 2.07, 17.791], [5.683, 1.8, 19.556], [7.382, 8.441, 21.599], [7.399, 7.292, 17.584], [5.623, 5.678, 23.362], [9.286, 7.006, 19.094], [3.866, 0.461, 21.396], [3.76, 7.225, 17.513], [5.628, 9.552, 21.88], [5.62, 2.87, 23.408], [2.101, 9.831, 19.777], [3.879, 8.437, 21.591], [7.329, 4.6, 17.967], [3.872, 1.721, 22.977], [2.259, 3.269, 17.838], [3.875, 3.185, 21.583], [5.504, 4.568, 19.744], [7.377, 6.97, 22.985], [0.38, 8.441, 21.589], [0.382, 5.718, 21.396], [7.37, 3.19, 21.589], [0.204, 0.656, 19.306], [0.38, 6.974, 22.979], [2.129, 9.558, 21.882], [3.882, 5.714, 21.4], [5.576, 8.544, 17.915], [1.956, 1.811, 19.184], [3.859, 4.713, 17.662], [7.373, 1.724, 22.98], [9.133, 8.12, 23.411], [2.238, 4.528, 19.661], [5.526, 3.076, 15.983], [2.251, 4.148, 14.46], [4.352, 1.968, 13.605], [8.755, 5.349, 14.896], [6.038, 0.672, 15.237], [9.153, 7.62, 17.276], [7.199, 9.904, 15.557], [9.765, 6.616, 15.69], [3.37, 4.342, 13.145], [9.185, 4.616, 19.733], [4.171, 1.921, 15.466], [9.161, 9.259, 16.55], [3.202, 0.453, 15.686], [3.659, 5.902, 16.327], [0.726, 7.142, 17.545], [1.894, 8.558, 15.69], [8.64, 3.84, 15.868], [3.419, 0.666, 12.684], [5.906, 8.354, 15.65], [0.99, 7.021, 15.773], [8.596, 0.835, 15.613], [2.782, 3.138, 15.809]]}, "run_times": ["melt and quench of 2 cells with the learned potential PET-MAD, 64 runs (165 atoms): 2,324 to 6,083 s each on 4 vCPUs (AMD EPYC, Intel Xeon).", "r²SCAN relaxation, 128 runs (165 atoms): 109 to 715 s each on 16 vCPUs (AMD EPYC, Intel Xeon).", "HSE06 single point, 4 runs (165 atoms): 461 to 932 s each on 16 vCPUs (AMD EPYC, Intel Xeon)."]}